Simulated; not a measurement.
{"formula": "AgAlTe2", "space_group": "I-42d", "property": "vacancy", "of": {"defect": "Te vacancy", "charge": 0}, "method": {"name": "r²SCAN+rVV10 supercell, relaxed in a fixed cell", "program": "dft", "known_error": "In 25 pure metals the vacancy's energy was 0.3 eV from the measured one on average and up to 1.1 eV off, and five vacancies other than O's in compounds with a gap were 0.2 to 1.1 eV too low; no alloy or metallic compound was checked, and of magnetic compounds only two oxides, whose O vacancies were 0.3 and 0.9 eV too high."}, "notes": ["It is in a supercell of 64 atoms that repeats every 12.7 Å.", "In the compound the chemical potential of Te is at most its element's, and wherever it is lower, the vacancy costs less by as much.", "Only the neutral defect was calculated, though in a crystal with a gap a charged one may cost less.", "The values leave out spin–orbit coupling.", "The remaining notes are on the crystal's structure and ground state.", "r²SCAN+rVV10 puts Cu's and Ag's filled d levels too high, so such a compound's gap is typically 0.6 to 1.1 eV too narrow, and can close.", "With spin–orbit coupling a gap in r²SCAN+rVV10 is usually too narrow, so it needn't be nearer the real one than the gap without."], "structure": {"cell": {"a": 6.344, "c": 12.019}, "sites": [["Ag", "4a", 0, 0, 0], ["Al", "4b", 0, 0, 0.5], ["Te", "8d", 0.2706, 0.25, 0.125]], "relaxed_in": "r²SCAN+rVV10", "starting_structure": "a measured one from the Crystallography Open Database"}, "values": {"formation_energy_with_its_atom_put_in_its_element_eV": 2.74, "the_same_with_no_atom_moved_eV": 4.06, "element_as": "trigonal Te (space group P3_121)", "change_of_net_moment_muB": 0.0}, "ground_state": {"method": "r²SCAN+rVV10", "program": "dft", "energy_above_hull_meV_per_atom": 0, "magnetic_order": "none"}, "notes_on_the_results": {"notes": ["Relaxing moves the nearest atoms: 2 Al by 0.34 Å inwards on average; 2 Ag by 1.34 Å inwards on average. The distances that shorten by 0.4 Å or more, to under 3.6 Å, are 1 Ag–Ag from 4.37 to 2.69 Å, 2 Ag–Al from 4.49 to 2.83 Å and 2 Ag–Al from 4.37 to 3.02 Å.", "The crystal's gap in r²SCAN+rVV10 is 1.71 eV, and the vacancy leaves 2.0 empty states in it, about 0.8 eV above the valence band. Further empty levels lie down to about 0.1 eV under the conduction band, and its filled levels lie in the valence band or near it, so any electrons that it frees lie that low, which doesn't rule out a deep donor.", "A learned potential (PET-OMat) gave DFT its first guess. It also pushed the atoms around this vacancy to look for other minima, and the lowest that it reached in that way led DFT to the form that counts. Such a search can miss a still lower one. Also relaxed: the same site from its first guess, 0.36 eV higher (its largest move is Al's 0.73 Å and its shortest new contact is Al–Al at 2.90 Å)."]}, "run_times": {"this_property": ["The learned potential PET-OMat, relaxations of a supercell with a vacancy (63 atoms, 1 defect position): 47 s on 16 vCPUs (AMD EPYC).", "r²SCAN+rVV10 relaxation in a fixed cell, 4 runs (9 k-points): from 61 s (63 atoms, 4 steps) to 97 s (63 atoms, 8 steps) on 16 vCPUs (AMD EPYC), summing to 5.0 min.", "r²SCAN+rVV10 single point, 8 runs (63 atoms): from 38 s (9 k-points) to 2.4 min (9 k-points, spin-polarised) on 16 vCPUs (AMD EPYC), summing to 10 min.", "r²SCAN+rVV10 single point, 2 runs (8 atoms): 10 s (128 k-points) and 12 s (72 k-points) on 4 vCPUs (AMD EPYC).", "Together these used 4.2 vCPU-hours.", "Its runs, timed or not, include those on the perfect crystal, but not any shared ones behind its element's energy."]}}